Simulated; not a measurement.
{"formula": "Ba4SrFe5O15", "space_group": "P4/mmm", "property": "plasma frequency and Fermi velocity", "method": {"name": "r²SCAN+U (U = 2.5 eV on Fe)", "program": "The DFT code and BoltzTraP2 26.3.1", "known_error": "In our tests on 28 metals, its plasma frequencies missed the measured ones by 13% in the median and were mostly too high, most of all in the magnets Fe and FeSn, at 1.7 and 2.6 times the measured."}, "notes": ["BoltzTraP2 interpolated the bands from 200 irreducible k-points. The sums over the Fermi surface are at 300 K, without spin–orbit coupling. The plasma frequency is Drude's, unscreened. All electrons are taken to have one mean free path λ, which isn't calculated. Correlations that make electrons heavier are left out.", "These figures depend on the U, and this method can leave a real Mott insulator metallic.", "These are the figures of the magnetic order that is given, and can change much with that order.", "The remaining notes are on the crystal's structure and ground state.", "r²SCAN+U can choose the wrong magnetic order, or give one to a crystal that really has none."], "caution": "The crystal's structure or ground state is in some doubt; see the notes after the results.", "values": {"plasma_frequency_eV": 2.84, "rms_fermi_velocity_1e5_m_per_s": 5.14, "resistivity_times_mean_free_path_1e-16_ohm_m2": 34.6, "lowest_plasma_frequency_eV": 2.05, "highest_plasma_frequency_eV": 3.16, "resistivity_times_mean_free_path_along_best_axis_1e-16_ohm_m2": 28.9, "resistivity_times_mean_free_path_along_worst_axis_1e-16_ohm_m2": 56.9, "spin_polarisation_of_current_percent": 100}, "structure": {"cell": {"a": 3.94, "c": 19.703}, "sites": [["Ba", "2g", 0, 0, 0.1965], ["Ba", "2g", 0, 0, 0.3992], ["Sr", "1a", 0, 0, 0], ["Fe", "1d", 0.5, 0.5, 0.5], ["Fe", "2h", 0.5, 0.5, 0.0967], ["Fe", "2h", 0.5, 0.5, 0.2983], ["O", "1c", 0.5, 0.5, 0], ["O", "2e", 0, 0.5, 0.5], ["O", "2h", 0.5, 0.5, 0.1944], ["O", "2h", 0.5, 0.5, 0.4003], ["O", "4i", 0, 0.5, 0.094], ["O", "4i", 0, 0.5, 0.2975]], "relaxed_in": "r²SCAN+U (U = 2.5 eV on Fe)", "starting_structure": "a calculated one from the Materials Project"}, "ground_state": {"method": "r²SCAN+U", "program": "dft", "energy_above_hull_meV_per_atom": 39, "magnetic_order": "ferromagnetic"}, "notes_on_the_results": {"notes": ["The plasma frequency is 3.16 eV in the ab plane and 2.05 along c, with a root mean square of 2.84.", "The resistivity times λ is 28.9 × 10⁻¹⁶ Ω m² in the ab plane and 56.9 along c, with a harmonic mean of 34.6.", "The mean plasma frequency is 2.83 eV for the majority spin and 0.13 eV for the minority spin, which add in squares. In these sums the two spins have 0.13 and 0.01 states per eV and atom, with root-mean-square velocities of 5.41 and 0.75 × 10⁵ m/s. With one relaxation time, the current's spin polarisation is 100%, in favour of the majority spin.", "The remaining notes are on the crystal's structure and ground state.", "The Fe ions lie on a symmetry axis and, by a rough count from the net moment, may have their d level partly filled, and no run started from a Jahn–Teller distortion that alternates from ion to ion. So r²SCAN+U could have missed a gap that needs such a distortion, or an order of the orbitals or charges.", "The crystal comes out as a metal with its U, which suits insulators: a U favours moments, and an order of charges or orbitals that would open a gap can be missed."]}, "run_times": {"this_property": ["r²SCAN+U single point with band energies, 7 runs (25 atoms, 324 k-points, spin-polarised): from 39 s (bands at 44 k-points) to 1.7 min (bands at 160 k-points) on 16 vCPUs (AMD EPYC), summing to 8.5 min.", "BoltzTraP2, band interpolation and Boltzmann transport, 3 runs (25 atoms, 25 bands): from 11 s (44 irreducible k-points) to 14 s (84 irreducible k-points) on 4 vCPUs (AMD EPYC), summing to 38 s.", "Together these used 2.3 vCPU-hours."]}}